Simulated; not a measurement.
{"formula": "Sc3Rh2Au", "space_group": "P4/mmm", "property": "optical response and colour of a metal", "method": {"name": "r²SCAN", "program": "dft", "known_error": "In our tests on 21 metals, its reflectance near 633 nm missed the measured one by 4 percentage points in the median, but by 19 to 28 in copper, TiN and AuAl₂, and in an earlier test by 38 in VN."}, "notes": ["The spectrum is that of independent particles, without local fields or spin–orbit coupling. The free electrons' damping isn't calculated, but taken as 0.1 eV. The transitions between bands are smeared by 0.1 eV, and their lifetimes, which would smooth peaks and dips, are left out.", "A reflectance is a flat surface's at normal incidence, and the colour is that of its mirror reflection in daylight. They and ε are means over polarisations. The film is free-standing and has that mean ε, and the sunlight is AM1.5G. The sphere is far smaller than the wavelength, and a value for a range is a mean over photon energy. The dip is the lowest clear local minimum from 390 to 750 nm, and its place is only rough.", "The lowest plasmon is taken as the first energy at which ε₁ rises through zero with an ε₂ under 2, or under 5 if that zero is sharp. The strongest peak of energy loss can lie far higher. Over 8 eV ε₁ often grazes zero, so the plasmon can be many eV wide, and another zero could have counted. Its energy hasn't been tested against measurement."], "structure": {"cell": {"a": 3.208, "c": 10.21}, "sites": [["Sc", "1a", 0, 0, 0], ["Sc", "2g", 0, 0, 0.3187], ["Rh", "2h", 0.5, 0.5, 0.1611], ["Au", "1d", 0.5, 0.5, 0.5]], "relaxed_in": "r²SCAN", "starting_structure": "a calculated one from the Alexandria database"}, "values": {"unscreened_plasma_energy_of_free_electrons_eV": 5.22, "least_unscreened_plasma_energy_over_polarisations_eV": 4.73, "polarisation_of_plasmon_and_onset": "along c", "lowest_plasmon_eV": 11.29, "interband_onset_eV": null, "reflectance_percent": {"450 nm": 29, "550 nm": 41, "633 nm": 56, "650 nm": 59}, "permittivity_at_633_nm": {"ε1": -5.2, "ε2": 8.1}, "dip_in_reflectance": {"wavelength_nm": 430, "reflectance_percent": 28}, "interband_ε2": {"0.5 eV": 70, "0.75 eV": 32, "1 eV": 22, "1.25 eV": 21, "1.5 eV": 13, "2 eV": 7.5, "3 eV": 6.6, "5 eV": 11}, "plasmonic_quality_−ε1/ε2_at_633_nm": 0.64, "colour_CIELAB": {"L*": 71, "a*": 8, "b*": 18, "C*": 20}, "sunlight_absorbed_by_an_opaque_piece_percent": 40, "daylight_through_a_10_nm_film_percent": 51, "width_of_hyperbolic_range_eV": 0.0, "absorption_of_a_small_sphere_in_water_um2_per_um3": {"400 to 700 nm": 24, "700 to 1350 nm": 6.3}, "mean_interband_ε2_from_800_to_2500_nm": 28}, "ground_state": {"method": "r²SCAN", "program": "dft", "energy_above_hull_meV_per_atom": 20, "magnetic_order": "none"}, "notes_on_the_results": {"notes": ["The free electrons' plasma energy is 5.22 eV (4.7 across c and 6.1 along c). The plasmon is given for light polarised along c, where the crystal conducts best. That polarisation's ε₁ first rises through zero at 2.51 eV, but with an ε₂ of 4.4 that is too damped to count as a plasmon. With such a loss a zero counts only if its width is under a fifth of its energy, and this one's width is 0.73 eV. The lowest zero that is sharp, or has little loss, is the plasmon at 11.29 eV.", "Up to 8 eV, the mean ε₂ of the transitions between bands has a local peak of 18 at 4.3 eV. For light polarised along c, the ε₂ of the transitions between bands is already over 1 at 0.3 eV, the lowest energy that is looked at, so no onset is given. A clear window, in which it stays under 1 just above the plasmon, is looked for only where the plasmon lies under 5 eV.", "At 633 nm, by axis, ε is −3.6 + 8.6i across c and −8.4 + 7.1i along c. Depending on the polarisation, it reflects 51% across c and 68% along c, a contrast of 17 points.", "Between 0.5 and 5 eV, a small sphere of it in water absorbs with its most prominent peak at 2.25 eV, where its cross-section for each volume is 33 μm² per μm³ and ε is −3.3 + 5.1i for the polarisation that absorbs most. By 5 eV that cross-section has risen further, to 47. The sphere's plasmon needs ε₁ near −3.5 and a small ε₂.", "From 2.25 eV to 2.51 eV, ε₁ is negative for one polarisation and positive for another, and that is the widest of several such stretches. But to count as hyperbolic it has to be larger in size than ε₂ in both, and no such range is 0.05 eV wide. Within that stretch it comes nearest at 2.41 eV, where ε is 1.8 + 7.6i across c and −1.2 + 4.6i along c."]}, "run_times": {"this_property": ["r²SCAN single point with independent-particle optics (6 atoms, 588 k-points, 147-point k-mesh for the optics, 102 bands, k·p interpolation between the k-points): 43 s on 4 vCPUs (AMD EPYC)."]}}